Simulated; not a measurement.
{"formula": "MnFe2CoP2", "space_group": "Pmc2_1", "property": "Bader charges", "method": {"name": "r²SCAN, with Bader's analysis of the density", "program": "our DFT code", "known_error": "In our tests on over 100 crystals, our DFT code's and VASP's mean charges of an element differed by 0.01 e in the median, and by about 0.3 e at most, in perchlorates, where our DFT code's match a calculation with all the electrons."}, "notes": ["Sites are numbered by element in the order of the structure's list, and are given only where an element's atoms differ by 0.05 e or more.", "A Bader charge is not an oxidation state: in a salt it's usually smaller, and in an alloy it also counts how the atoms share the space.", "Our own script averages the atoms' charges, and gives any maximum of the density on a bond between two like atoms of a non-metal or metalloid to those atoms.", "Electrons between the atoms, as in an electride, count as an atom's unless the density has a maximum there.", "The remaining notes are on the crystal's structure and ground state.", "r²SCAN can give a metal moments that are too large, or that the real one lacks, and can choose the wrong order."], "values": {"mean_charges_e": {"Mn": 0.86, "Fe": 0.38, "Co": -0.01, "P": -0.81}, "charges_of_unlike_sites_e": {"Fe1": 0.13, "Fe2": 0.64, "P1": -0.77, "P2": -0.85}, "mean_basin_volumes_Å3": {"Mn": 9.7, "Fe": 10.0, "Co": 10.0, "P": 13.7}}, "structure": {"cell": {"a": 3.437, "b": 6.572, "c": 5.936}, "sites": [["Mn", "2a", 0, 0.0848, 0], ["Fe", "2b", 0.5, 0.1872, 0.3345], ["Fe", "2b", 0.5, 0.4168, 0.9493], ["Co", "2a", 0, 0.3179, 0.6212], ["P", "2a", 0, 0.3758, 0.2509], ["P", "2b", 0.5, 0.1235, 0.7038]], "relaxed_in": "r²SCAN", "starting_structure": "a calculated one, made by putting other elements into a structure from the Materials Project or the Crystallography Open Database and relaxing it with the learned potential PET-OMat"}, "ground_state": {"method": "r²SCAN", "program": "our DFT code", "energy_above_hull_meV_per_atom": 0, "magnetic_order": "ferromagnetic"}, "run_times": {"this_property": ["Our DFT code, r²SCAN single point with Bader charges (12 atoms, 660 k-points, spin-polarised): 85 s on 16 vCPUs (AMD EPYC)."]}}